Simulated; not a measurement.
{"formula": "Hf3Co4Zn", "space_group": "R-3m", "property": "magnetic ground state among collinear orders", "method": {"name": "r²SCAN", "program": "dft", "known_error": "On metals of V to Ni other than oxides and halides in our tests, it told rightly whether a magnet has a net moment or is an antiferromagnet in 82 of 96, made strong magnets' net moments 14% too large on average, and gave moments to 13 of 22 that have no magnetic order. Its competing phases and elements may have used any of our builds. Put on one zero, their energies agreed within 0.13 meV per atom in nine of ten, but about one magnetic run in fifty ended in another state."}, "notes": ["The moments are spins alone, and a site's is that within a sphere whose radius is about 0.4 of its atom's shortest bond.", "A label such as Hf1 counts that element's sites, in the structure's order.", "The values with spin–orbit coupling rest on a further run, with no atom moved and the spins started along c. All the others leave it out.", "The polarisation is averaged over about 0.1 eV.", "Moments that are too large can reverse the polarisation's sign, as they do in iron.", "r²SCAN puts the magnetic metals Cr, Fe and Co too low in energy beside many of their compounds, so one that has been made can seem unstable, most of all where that element is among its competing phases.", "In our tests r²SCAN made most magnetic metals' net moments too large, a few by over half. A weak moment can be several times too large, and even a large one may not be real."], "caution": "Some of these results are doubtful; see the notes after them.", "values": {"magnetic_order": "ferromagnetic", "kind_of_order_is_decided_in_this_method": true, "net_moment_μB_per_formula_unit": 2.13, "magnetisation_T": 0.21, "site_moments_μB": {"Hf1": -0.22, "Hf2": -0.21, "Co1": 0.9, "Co2": 1.14, "Zn": -0.06}, "spin_polarisation_at_fermi_level_percent": 63, "with_spin_orbit": {"sizes_of_spin_moments_μB": {"Hf": 0.21, "Co": {"from": 0.89, "to": 1.14}}, "net_spin_moment_μB_per_formula_unit": 2.15}, "without_it_on_the_same_k_points": {"sizes_of_spin_moments_μB": {"Hf": 0.21, "Co": {"from": 0.89, "to": 1.14}}, "net_spin_moment_μB_per_formula_unit": 2.14}, "list_of_orders": [{"order": "parallel spins", "energy_meV_per_magnetic_atom": 0}, {"order": "spins opposed in 1/6 of the Co2–Co2 pairs at 3.05 Å and 1/6 of the Co1–Co1 pairs at 3.15 Å", "energy_meV_per_magnetic_atom": 23}, {"order": "spins opposed in 1/3 of the Co2–Co2 pairs at 3.05 Å and 1/3 of the Co1–Co1 pairs at 3.15 Å", "energy_meV_per_magnetic_atom": 25}, {"order": "spins opposed in all of the Co2–Co2 pairs at 3.05 Å and none of the Co1–Co1 pairs at 3.15 Å", "energy_meV_per_magnetic_atom": 56}]}, "structure": {"cell": {"a": 4.349, "c": 21.427}, "sites": [["Hf", "3a", 0, 0, 0], ["Hf", "6c", 0, 0, 0.2432], ["Co", "6c", 0, 0, 0.1225], ["Co", "6c", 0, 0, 0.3739], ["Zn", "3b", 0, 0, 0.5]], "relaxed_in": "r²SCAN", "starting_structure": "a calculated one from the Alexandria database"}, "ground_state": {"method": "r²SCAN", "program": "dft", "energy_above_hull_meV_per_atom": 6}, "notes_on_the_results": {"notes": ["By their coarse meshes of k-points, the list's energies can be several meV off.", "This is the lowest state found from 17 collinear starts. The list's distances and energies, per Co, are from rougher runs with fewer k-points, on the structure relaxed from parallel spins. With the two compared states relaxed and with the full k-points, the best other state (spins opposed in 1/3 of the Co2–Co2 pairs at 3.05 Å and 1/3 of Co1–Co1 at 3.15 Å) lies 18.4 meV per Co higher. The list leaves out further states, from +45 up.", "The best other state, which lay at +25 meV per Co in the rougher runs, has relaxed into a structure that differs from the ground state's by a strain of up to 1.8%. A start with parallel spins that is relaxed from there reaches no clearly lower form."]}}